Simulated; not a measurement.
{"material": "amorphous Al₂Zr₂O₇ on monolayer WSe₂", "family": "amorphous insulators on monolayer channels", "design": {"channel": "WSe2", "host": "Al", "guest": "Zr", "share": 0.5, "nitrogen": 0}, "what": "one periodic stack of amorphous Al₂Zr₂O₇ and monolayer WSe₂, with two interfaces", "formula": "Al24W12Zr24H8O88Se24", "method": "A stack is periodic, with one perfect trigonal prismatic sheet of 12 formula units between the two faces of a film of the insulator. The film was melted and quenched alone by the learned potential PET-MAD, with every mass set to 25 u, and four hydrogens on each face, which extra anions balance (two H₂O in an oxide). Restraints kept it within 21 Å, the anions apart, and each hydrogen on an anion near its face. That potential, with D3's dispersion, laid the sheet on the film and set the stack's height. Then r²SCAN+rVV10 relaxed its atoms for up to about eight steps at Γ, and r²SCAN at one other k-point lined up the sheet and the film's middle by the potentials at their atoms. The insulator's edges are medians over 6 cells of the glass alone, which PET-MAD quenched and r²SCAN relaxed. They are from PBE0 with 1/ε∞ of exact exchange, in one snapshot of PET-MAD's zero-point and 300 K vibrations. The sheet is cut from the 2H crystal, as r²SCAN+rVV10 relaxes that. Its edges are the free sheet's in HSE06, each moved as spin–orbit coupling moves r²SCAN's. The code is our DFT code, but for the crystal, the spin–orbit shifts and the glass's ε∞, which are VASP's.", "check_against_measurements": {"summary": "This method failed its check, against 20 barriers for holes by photoemission on MoS₂ and WS₂ of one or more layers. A change of insulator was 1.31 eV off (root mean square), where 0.5 was allowed and predicting no change gives 1.28. The values were 1.0 eV off, and the worst, one each of TiO₂ and ZnO, 2.5 eV. Three changes of channel on silica were 0.95 eV off, against 0.57. Six conduction edges by internal photoemission were from 0.4 eV too low to 1.4 eV too high. These figures are from before hydrogen was tethered to the anions in the melt. The channel's gap, which the barrier for electrons subtracts, is unchecked, as are the density, the permittivity and the bonds.", "properties": {}}, "caveats": ["The barriers rest on the dipoles of the film's faces, which the potential and the assumed amount of hydrogen set, and the standard errors leave that out. The potential feels no long-range field, and nothing keeps a film unpolarised. So a stack's barriers are for the film's middle, between faces whose own can differ by 2 eV. An insulator that is grown on a sheet may meet it quite differently, and its screening of the sheet's gap isn't included.", "A stack has a gap if r²SCAN gives it over 0.3 eV at its one k-point. The others are averaged in, and the mean is unsound if they are the majority.", "By our own rule, a cell is partly crystallised if its cations' strongest Bragg peak is over half a perfect crystal's. Glassy ones have 0.15 to 0.4 of it, and some lie between.", "The hybrid's gaps of these glasses can miss those of real films by about 2 eV either way. Silica's is 9.9 eV against a measured 8.9 (Afanas'ev and Stesmans, 2000).", "The quick quench leaves defects in some films, such as molecules of water, or silicon with under four anions."], "this_stack": {"electron_barrier_ev": 0.867, "hole_barrier_ev": 3.704, "r2scan_gap_at_one_k_point_ev": 2.237}, "mean_of_all_stacks": {"electron_barrier_ev": 1.216, "hole_barrier_ev": 3.355, "percent_with_a_gap": 100.0}, "partly_crystallised": false, "strongest_bragg_peak_of_the_cations": 0.219, "closest_pair_across_without_hydrogen": {"atoms": "Se–O", "angstrom": 2.97}, "hydrogens_on_no_anion": 0, "oxygens_with_two_or_more_hydrogens": 0, "quench_ps": 13.8, "structure_from_learned_potential": {"lattice_angstrom": [[11.424, 0.0, 0.0], [-5.712, 9.894, 0.0], [0.0, 0.0, 25.876]], "sites_fractional": [["W", 0.174, 0.6722, 0.067], ["Se", 0.8399, 0.3386, 0.0036], ["Se", 0.84, 0.3384, 0.1311], ["W", 0.3399, 0.0048, 0.0662], ["Se", 0.0074, 0.6708, 0.0023], ["Se", 0.0072, 0.6728, 0.1312], ["W", 0.1726, 0.171, 0.0661], ["Se", 0.8406, 0.8392, 0.0019], ["Se", 0.841, 0.8389, 0.131], ["W", 0.3416, 0.5076, 0.0665], ["Se", 0.0066, 0.1725, 0.0023], ["Se", 0.0076, 0.1714, 0.1311], ["W", 0.5079, 0.8391, 0.0667], ["Se", 0.1743, 0.5059, 0.0033], ["Se", 0.1743, 0.5057, 0.1312], ["W", 0.5083, 0.3398, 0.066], ["Se", 0.1734, 0.0046, 0.0017], ["Se", 0.173, 0.0045, 0.1299], ["W", 0.6744, 0.6729, 0.0665], ["Se", 0.3405, 0.3393, 0.0022], ["Se", 0.3406, 0.3401, 0.1292], ["W", 0.8403, 0.0051, 0.0667], ["Se", 0.5081, 0.6731, 0.0021], ["Se", 0.508, 0.6728, 0.1311], ["W", 0.6733, 0.1708, 0.0668], ["Se", 0.3406, 0.8379, 0.0024], ["Se", 0.3409, 0.8396, 0.131], ["W", 0.8405, 0.5062, 0.0671], ["Se", 0.5074, 0.1718, 0.002], ["Se", 0.5063, 0.1723, 0.1299], ["W", 0.0064, 0.8379, 0.066], ["Se", 0.6754, 0.5065, 0.0021], ["Se", 0.673, 0.5056, 0.1309], ["W", 0.0075, 0.3385, 0.0672], ["Se", 0.6742, 0.0051, 0.0022], ["Se", 0.6741, 0.0053, 0.1313], ["O", 0.804, 0.4305, 0.4715], ["Al", 0.1121, 0.7181, 0.6671], ["Zr", 0.6649, 0.6654, 0.4069], ["O", 0.447, 0.1008, 0.736], ["O", 0.8167, 0.8874, 0.3931], ["Al", 0.1887, 0.6726, 0.3964], ["Al", 0.6155, 0.952, 0.5691], ["O", 0.3238, 0.7112, 0.603], ["Al", 0.5681, 0.1798, 0.418], ["O", 0.7887, 0.9342, 0.599], ["O", 0.0192, 0.1946, 0.5749], ["O", 0.3385, 0.3618, 0.5765], ["O", 0.4423, 0.0114, 0.4015], ["O", 0.9803, 0.6659, 0.5282], ["O", 0.4506, 0.5232, 0.3945], ["O", 0.537, 0.3486, 0.2886], ["Zr", 0.5189, 0.0065, 0.3274], ["O", 0.2061, 0.9867, 0.4623], ["O", 0.0436, 0.3713, 0.6415], ["Zr", 0.8103, 0.6701, 0.6647], ["Zr", 0.7699, 0.5344, 0.7982], ["Zr", 0.5099, 0.9532, 0.7824], ["O", 0.9017, 0.8915, 0.6908], ["Zr", 0.1654, 0.6738, 0.5341], ["O", 0.0195, 0.0333, 0.8082], ["O", 0.3796, 0.4806, 0.2986], ["Al", 0.3405, 0.4205, 0.6976], ["O", 0.4868, 0.2173, 0.4678], ["O", 0.6336, 0.2402, 0.3577], ["O", 0.9677, 0.2546, 0.786], ["O", 0.36, 0.0486, 0.3112], ["O", 0.8294, 0.3294, 0.7161], ["O", 0.0334, 0.8156, 0.6345], ["O", 0.1696, 0.5717, 0.3397], ["O", 0.3568, 0.7094, 0.4039], ["O", 0.9348, 0.3215, 0.5046], ["O", 0.1035, 0.5879, 0.4557], ["Al", 0.6826, 0.7486, 0.589], ["Al", 0.7421, 0.9022, 0.3338], ["Al", 0.8437, 0.1949, 0.7374], ["O", 0.0229, 0.3975, 0.9051], ["O", 0.7518, 0.0542, 0.5265], ["O", 0.8325, 0.3096, 0.5902], ["O", 0.3477, 0.8103, 0.4978], ["O", 0.4697, 0.7615, 0.8067], ["Zr", 0.3584, 0.0063, 0.5122], ["O", 0.3824, 0.2711, 0.3786], ["Al", 0.9535, 0.4259, 0.4526], ["Zr", 0.7421, 0.0065, 0.4403], ["O", 0.882, 0.4641, 0.8302], ["O", 0.5422, 0.0556, 0.5466], ["O", 0.6877, 0.0111, 0.362], ["O", 0.9873, 0.7383, 0.7993], ["O", 0.4449, 0.3457, 0.6829], ["Zr", 0.8771, 0.4313, 0.6544], ["O", 0.1634, 0.8049, 0.3806], ["O", 0.6832, 0.0485, 0.741], ["Al", 0.4677, 0.2654, 0.7426], ["O", 0.1319, 0.1191, 0.6359], ["Zr", 0.5114, 0.3657, 0.6024], ["O", 0.8413, 0.7251, 0.4552], ["O", 0.2365, 0.2504, 0.4829], ["Zr", 0.7681, 0.5623, 0.5102], ["O", 0.0197, 0.9665, 0.541], ["Zr", 0.7246, 0.9278, 0.684], ["O", 0.1982, 0.8675, 0.5557], ["Al", 0.3168, 0.6591, 0.7515], ["O", 0.453, 0.8066, 0.7157], ["O", 0.9481, 0.6205, 0.6972], ["O", 0.1662, 0.4938, 0.5604], ["Al", 0.014, 0.8145, 0.5645], ["O", 0.5701, 0.5594, 0.5804], ["O", 0.609, 0.7338, 0.3399], ["Zr", 0.9933, 0.9282, 0.4438], ["O", 0.0002, 0.2736, 0.2786], ["O", 0.6467, 0.372, 0.5507], ["Al", 0.1883, 0.544, 0.636], ["O", 0.8464, 0.4462, 0.3006], ["Al", 0.0548, 0.2205, 0.6541], ["Zr", 0.2029, 0.1724, 0.5527], ["O", 0.6197, 0.3754, 0.7715], ["Zr", 0.2521, 0.0002, 0.3795], ["O", 0.6005, 0.523, 0.4696], ["Al", 0.6882, 0.3951, 0.3261], ["O", 0.6624, 0.6121, 0.8343], ["O", 0.1748, 0.605, 0.7991], ["Zr", 0.7185, 0.2444, 0.5222], ["O", 0.134, 0.9672, 0.7272], ["O", 0.3292, 0.2478, 0.7788], ["O", 0.1978, 0.6277, 0.6973], ["O", 0.2864, 0.8655, 0.7809], ["O", 0.9207, 0.0428, 0.4736], ["O", 0.8126, 0.958, 0.2746], ["O", 0.0829, 0.0083, 0.3796], ["O", 0.657, 0.5138, 0.3603], ["O", 0.2755, 0.8766, 0.6706], ["O", 0.3243, 0.1718, 0.2221], ["O", 0.5769, 0.9446, 0.6361], ["O", 0.8208, 0.7174, 0.5768], ["O", 0.6035, 0.8139, 0.452], ["O", 0.6587, 0.7289, 0.6587], ["O", 0.192, 0.3677, 0.8388], ["O", 0.4427, 0.8232, 0.303], ["Al", 0.4278, 0.7283, 0.4647], ["O", 0.7513, 0.6516, 0.7405], ["Zr", 0.0285, 0.4236, 0.8298], ["O", 0.5589, 0.7748, 0.5573], ["O", 0.7389, 0.861, 0.7632], ["Al", 0.8965, 0.0356, 0.5456], ["O", 0.375, 0.5703, 0.4927], ["Zr", 0.9877, 0.409, 0.3233], ["Al", 0.0675, 0.9668, 0.666], ["Zr", 0.392, 0.571, 0.5676], ["O", 0.1692, 0.2912, 0.7103], ["O", 0.1531, 0.7585, 0.8833], ["O", 0.3232, 0.5087, 0.6462], ["Al", 0.1429, 0.7423, 0.8172], ["Zr", 0.4109, 0.3592, 0.4469], ["Al", 0.0019, 0.3409, 0.5676], ["Al", 0.4401, 0.1817, 0.2666], ["Al", 0.2856, 0.9645, 0.7289], ["Al", 0.4042, 0.8332, 0.6539], ["O", 0.7183, 0.4712, 0.6445], ["Zr", 0.9327, 0.867, 0.7693], ["O", 0.9438, 0.3513, 0.3939], ["O", 0.0628, 0.5992, 0.6151], ["Zr", 0.1486, 0.22, 0.7849], ["Al", 0.4673, 0.4195, 0.3361], ["O", 0.6883, 0.1525, 0.4503], ["O", 0.8964, 0.1221, 0.6867], ["O", 0.5605, 0.1228, 0.2547], ["O", 0.365, 0.1527, 0.5671], ["Zr", 0.5857, 0.679, 0.7823], ["O", 0.3932, 0.5461, 0.7477], ["O", 0.5647, 0.0515, 0.8462], ["Zr", 0.3982, 0.6403, 0.3348], ["H", 0.8725, 0.0541, 0.271], ["H", 0.3267, 0.2557, 0.2159], ["H", 0.6436, 0.1701, 0.2357], ["H", 0.0762, 0.2594, 0.2762], ["H", 0.2746, 0.4155, 0.858], ["H", 0.2297, 0.7639, 0.9007], ["H", 0.5912, 0.104, 0.8771], ["H", 0.9652, 0.4227, 0.9232]]}, "structure_after_r2scan": {"lattice_angstrom": [[11.424, 0.0, 0.0], [-5.712, 9.894, 0.0], [0.0, 0.0, 25.876]], "sites_fractional": [["W", 0.1712, 0.6929, 0.0706], ["Se", 0.8382, 0.3602, 0.0069], ["Se", 0.8383, 0.3594, 0.1349], ["W", 0.3374, 0.0262, 0.07], ["Se", 0.0046, 0.6921, 0.0056], ["Se", 0.0049, 0.6936, 0.1351], ["W", 0.1712, 0.1919, 0.0701], ["Se", 0.8381, 0.8598, 0.0056], ["Se", 0.8386, 0.8594, 0.1349], ["W", 0.3387, 0.5279, 0.0701], ["Se", 0.005, 0.1928, 0.0059], ["Se", 0.0058, 0.1925, 0.1352], ["W", 0.5053, 0.8599, 0.0704], ["Se", 0.172, 0.5272, 0.006], ["Se", 0.1723, 0.5267, 0.1352], ["W", 0.5058, 0.3607, 0.0698], ["Se", 0.1711, 0.0258, 0.0052], ["Se", 0.1701, 0.0246, 0.1344], ["W", 0.6716, 0.6931, 0.0702], ["Se", 0.338, 0.3601, 0.0055], ["Se", 0.3385, 0.3611, 0.1337], ["W", 0.8388, 0.0265, 0.0705], ["Se", 0.5054, 0.6938, 0.0055], ["Se", 0.5053, 0.6934, 0.135], ["W", 0.6713, 0.1921, 0.0702], ["Se", 0.3381, 0.8592, 0.0058], ["Se", 0.3385, 0.8603, 0.1349], ["W", 0.8382, 0.5273, 0.0707], ["Se", 0.5049, 0.1929, 0.0055], ["Se", 0.5047, 0.1936, 0.1339], ["W", 0.0047, 0.8591, 0.0698], ["Se", 0.6726, 0.5272, 0.0055], ["Se", 0.6711, 0.5266, 0.1351], ["W", 0.0062, 0.3596, 0.0706], ["Se", 0.6721, 0.0262, 0.0057], ["Se", 0.672, 0.0262, 0.1351], ["O", 0.8055, 0.426, 0.4701], ["Al", 0.1136, 0.7132, 0.6664], ["Zr", 0.6677, 0.6644, 0.4056], ["O", 0.4485, 0.0939, 0.7357], ["O", 0.8188, 0.8857, 0.392], ["Al", 0.1897, 0.6685, 0.395], ["Al", 0.6152, 0.9473, 0.5678], ["O", 0.3266, 0.7055, 0.6025], ["Al", 0.5682, 0.177, 0.4171], ["O", 0.7903, 0.9293, 0.5978], ["O", 0.021, 0.1904, 0.5735], ["O", 0.3419, 0.3573, 0.5729], ["O", 0.4431, 0.0087, 0.4003], ["O", 0.9812, 0.6609, 0.5273], ["O", 0.4535, 0.5227, 0.3932], ["O", 0.5395, 0.3471, 0.2887], ["Zr", 0.5217, 0.0068, 0.3254], ["O", 0.2066, 0.9817, 0.4619], ["O", 0.0449, 0.3665, 0.6401], ["Zr", 0.8107, 0.6642, 0.6638], ["Zr", 0.7723, 0.5289, 0.7976], ["Zr", 0.5107, 0.9459, 0.7812], ["O", 0.9024, 0.8865, 0.6904], ["Zr", 0.1654, 0.6689, 0.5329], ["O", 0.0197, 0.0298, 0.806], ["O", 0.3843, 0.4809, 0.2975], ["Al", 0.3413, 0.413, 0.6961], ["O", 0.4868, 0.2132, 0.4672], ["O", 0.6341, 0.2378, 0.3571], ["O", 0.9717, 0.2534, 0.784], ["O", 0.3602, 0.0467, 0.3105], ["O", 0.8268, 0.3223, 0.7141], ["O", 0.0332, 0.8103, 0.6333], ["O", 0.1723, 0.5688, 0.3382], ["O", 0.3577, 0.7057, 0.403], ["O", 0.9362, 0.3165, 0.5028], ["O", 0.1047, 0.5834, 0.4545], ["Al", 0.6837, 0.7441, 0.5881], ["Al", 0.7437, 0.9009, 0.3327], ["Al", 0.8453, 0.1909, 0.7362], ["O", 0.0117, 0.3705, 0.9046], ["O", 0.7525, 0.0502, 0.5258], ["O", 0.8346, 0.3057, 0.5884], ["O", 0.3487, 0.8034, 0.4973], ["O", 0.4674, 0.7525, 0.8045], ["Zr", 0.3594, 0.0015, 0.5111], ["O", 0.3854, 0.272, 0.3786], ["Al", 0.9547, 0.4211, 0.4508], ["Zr", 0.7428, 0.003, 0.4391], ["O", 0.8851, 0.4585, 0.828], ["O", 0.543, 0.0511, 0.5455], ["O", 0.6876, 0.0076, 0.3615], ["O", 0.9874, 0.731, 0.7972], ["O", 0.4462, 0.3387, 0.6812], ["Zr", 0.8789, 0.4267, 0.6531], ["O", 0.1628, 0.8004, 0.38], ["O", 0.6854, 0.0433, 0.7403], ["Al", 0.4698, 0.2593, 0.7413], ["O", 0.132, 0.1135, 0.6348], ["Zr", 0.5123, 0.3605, 0.6008], ["O", 0.8434, 0.7233, 0.4547], ["O", 0.2345, 0.2425, 0.4811], ["Zr", 0.7699, 0.5586, 0.5087], ["O", 0.0196, 0.9607, 0.5394], ["Zr", 0.7251, 0.9228, 0.6831], ["O", 0.1988, 0.8619, 0.5546], ["Al", 0.3192, 0.6529, 0.7513], ["O", 0.4553, 0.8017, 0.7145], ["O", 0.9489, 0.6148, 0.6958], ["O", 0.1677, 0.4895, 0.5587], ["Al", 0.0147, 0.8096, 0.5635], ["O", 0.5707, 0.5555, 0.5801], ["O", 0.6116, 0.7324, 0.3391], ["Zr", 0.996, 0.9263, 0.4431], ["O", 0.9961, 0.2642, 0.2776], ["O", 0.6487, 0.3687, 0.5495], ["Al", 0.1901, 0.5391, 0.635], ["O", 0.8494, 0.444, 0.3004], ["Al", 0.0559, 0.2158, 0.6531], ["Zr", 0.2032, 0.1669, 0.5509], ["O", 0.621, 0.3709, 0.7701], ["Zr", 0.2529, 0.9959, 0.3781], ["O", 0.6027, 0.5198, 0.4684], ["Al", 0.6905, 0.3929, 0.3253], ["O", 0.6677, 0.6098, 0.8331], ["O", 0.1762, 0.5974, 0.7978], ["Zr", 0.7196, 0.2409, 0.5209], ["O", 0.1332, 0.9588, 0.7263], ["O", 0.3292, 0.2404, 0.776], ["O", 0.201, 0.6233, 0.6961], ["O", 0.2864, 0.8587, 0.7804], ["O", 0.9211, 0.0394, 0.4728], ["O", 0.8136, 0.958, 0.2737], ["O", 0.0865, 0.0082, 0.3792], ["O", 0.6613, 0.5134, 0.3596], ["O", 0.2765, 0.8714, 0.6701], ["O", 0.3154, 0.1823, 0.2275], ["O", 0.5777, 0.9401, 0.6348], ["O", 0.8213, 0.712, 0.5756], ["O", 0.6046, 0.8095, 0.4511], ["O", 0.6602, 0.7249, 0.6577], ["O", 0.1968, 0.3641, 0.8384], ["O", 0.4447, 0.823, 0.3024], ["Al", 0.4288, 0.7219, 0.4636], ["O", 0.7514, 0.6446, 0.7391], ["Zr", 0.0301, 0.4167, 0.8313], ["O", 0.56, 0.77, 0.556], ["O", 0.7377, 0.8533, 0.762], ["Al", 0.897, 0.0312, 0.5445], ["O", 0.378, 0.5624, 0.4908], ["Zr", 0.9908, 0.4057, 0.3208], ["Al", 0.0679, 0.9614, 0.6653], ["Zr", 0.3933, 0.5658, 0.5662], ["O", 0.1701, 0.2859, 0.7091], ["O", 0.1435, 0.7391, 0.8818], ["O", 0.3221, 0.4986, 0.644], ["Al", 0.1421, 0.7326, 0.8157], ["Zr", 0.4107, 0.359, 0.4465], ["Al", 0.0036, 0.3366, 0.5659], ["Al", 0.4379, 0.1813, 0.2656], ["Al", 0.2857, 0.9588, 0.7288], ["Al", 0.4052, 0.828, 0.6532], ["O", 0.7203, 0.4669, 0.6429], ["Zr", 0.9323, 0.8615, 0.7688], ["O", 0.9456, 0.349, 0.3916], ["O", 0.0658, 0.5954, 0.614], ["Zr", 0.1505, 0.2168, 0.7844], ["Al", 0.4709, 0.4193, 0.3354], ["O", 0.6881, 0.1485, 0.4493], ["O", 0.8969, 0.1172, 0.6853], ["O", 0.5578, 0.1216, 0.2537], ["O", 0.3644, 0.1461, 0.5659], ["Zr", 0.5859, 0.671, 0.7815], ["O", 0.3952, 0.5394, 0.7455], ["O", 0.5687, 0.0377, 0.8462], ["Zr", 0.4002, 0.6389, 0.3332], ["H", 0.8715, 0.0541, 0.269], ["H", 0.3261, 0.2714, 0.2249], ["H", 0.6293, 0.1521, 0.2286], ["H", 0.0693, 0.2462, 0.2724], ["H", 0.2623, 0.3946, 0.8658], ["H", 0.2207, 0.7567, 0.9021], ["H", 0.5996, 0.0651, 0.8809], ["H", 0.9527, 0.3842, 0.9274]]}, "definitions": "The barrier for holes is the channel's valence edge less the insulator's, and that for electrons is the insulator's conduction edge less the channel's. By our own rule, the glass's valence edge passes over one filled level for every 20 anions, which in oxides usually puts it 0.2 to 0.7 eV under the highest, and with nitrogen can put it further. Its conduction edge passes over up to as many empty levels that are spread over fewer than ten atoms.", "run_times": ["r²SCAN and HSE06 on the channel in our DFT code, 2 runs (3 to 12 atoms): 24 to 45 s each on 16 vCPUs (AMD EPYC, Intel Xeon).", "melt, quench and vibrations of the glass with PET-MAD, 6 runs (110 atoms): 1,083 to 4,447 s each on 4 vCPUs (AMD EPYC, Intel Xeon).", "r²SCAN relaxation of the glass in our DFT code, 6 runs (110 atoms): 102 to 348 s each on 16 vCPUs (AMD EPYC, Intel Xeon).", "levels of the glass in our DFT code, once with HSE06 and twice with dielectric-dependent PBE0, 6 runs (110 atoms): 188 to 1,112 s each on 16 vCPUs (AMD EPYC, Intel Xeon).", "melt and quench of the film with PET-MAD, 16 runs (144 atoms): 2,240 to 4,421 s each on 4 vCPUs (AMD EPYC).", "relaxation of the sheet on the film with PET-MAD and D3, 16 runs (180 atoms): 433 to 781 s each on 4 vCPUs (AMD EPYC).", "r²SCAN+rVV10 relaxation of the stack in our DFT code, 16 runs (180 atoms): 71 to 317 s each on 16 vCPUs (AMD EPYC, Intel Xeon)."]}